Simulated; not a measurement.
{"formula": "BaMn2P2", "space_group": "I4/mmm", "property": "the elastic constants, and the bulk, shear and Young's moduli", "method": {"name": "small strains, starting from the crystal as relaxed in vdW-DF2", "program": "VASP 6.6.1", "run_in": "vdW-DF2", "as_run": ["VASP strained the relaxed crystal, in vdW-DF2."], "in_general": "The cell is strained slightly along each independent direction, its atoms are relaxed, and the elastic constants are read from the stresses, in the ground state's own method and magnetic order. The moduli are Hill's means for a dense polycrystal at 0 K. They say how a perfect crystal gives at first, and nothing of when it yields or breaks. Our DFT code, VASP or ABINIT gives the forces and stresses, and our own scripts fit the constants to them. Outside our DFT code they also relax the atoms, and they correct VASP's stress for its cutoff."}, "notes": ["VASP strained the relaxed crystal, in vdW-DF2."], "values": {"bulk_modulus_in_GPa": 49, "shear_modulus_in_GPa": 30, "Young's_modulus_in_GPa": 74}, "structure": {"cell": {"a": 4.059, "c": 13.324}, "sites": [["Ba", "2a", 0, 0, 0], ["Mn", "4d", 0, 0.5, 0.25], ["P", "4e", 0, 0, 0.3514]], "relaxed_in": "vdW-DF2", "starting_structure": "a measured one from the Crystallography Open Database"}, "notes_on_the_results": {"notes": ["Elastic constants in GPa (atoms relaxed under strains of about 1%, x along a and y in the plane of a and b): C₁₁ = 110, C₁₂ = 14.3, C₁₃ = 28.4, C₃₃ = 82.5, C₄₄ = 22.1, C₆₆ = 32.7.", "A polycrystal, by Hill's mean: bulk modulus 49.2 GPa, shear modulus 29.5 GPa, Young's modulus 73.8 GPa, Poisson's ratio 0.25."]}, "run_times": {"this_calculation": ["The learned potential PET-OMat, finite-difference Hessian to precondition DFT's relaxation, 5 runs (5 atoms): 10 to 11 s each on 4 vCPUs (AMD EPYC), summing to 54 s.", "VASP, vdW-DF2 relaxation in a fixed cell for the elastic constants, 5 runs (5 atoms, 17×17×17 k-mesh, spin-polarised): from 12 min (3 steps) to 2.2 h (4 steps) on 16 vCPUs, summing to 5.7 h.", "Together these used 92 vCPU-hours."]}}